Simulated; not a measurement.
{"formula": "V6GaSi", "space_group": "Pm-3", "property": "orbital make-up of the electronic states", "method": {"name": "r²SCAN, with Löwdin's projections of the states", "program": "our DFT code", "known_error": "In our tests on 61 crystals, our DFT code and VASP agreed within 0.05 eV on a centre and 1 point on a share nine times in ten, but another choice of orbitals often changes a share by 10 to 60% of itself, and typically moves a centre by 0.1 eV, or by 0.3 for an early metal's d and 0.7 for a metal's p."}, "notes": ["Our DFT code projects the states on free atoms' orbitals, made orthogonal by Löwdin's method, and our own script averages over energy, so counts and shares are approximate.", "A shell's centre is the mean energy of the middle 80% of its filled states, over all its element's atoms, and its marks are the means around their 10% and 90% points. Its count includes its share of the bonds, so a formally empty shell has one too.", "Energies are from the Fermi level, and states are counted down to −17 eV. A shell may have gaps between its marks, so its centre is a mean and needn't be a level. Weight in a distant band can pull a mark far out, and the centre too.", "Densities of states are of both spins, and are converged to about 5%, except beside narrow peaks and in dips. Those at the Fermi level are averaged over about 0.1 eV, so beside a steep edge they take in its tail.", "The rest of the states lies in shells that aren't named, such as most elements' outer s, or in no orbital, as between the atoms. Most metals' empty p shells aren't projected on, so their neighbours' counts and shares take in part of that weight."], "caution": "The crystal's structure or ground state is in some doubt; see the notes after the results.", "values": {"filled_shells": {"V 3d": {"electrons_per_atom": 4.0, "centre_eV": -1.5, "lower_mark_eV": -3.7, "upper_mark_eV": -0.2}, "Ga 4s": {"electrons_per_atom": 1.2, "centre_eV": -7.34, "lower_mark_eV": -8.0, "upper_mark_eV": -4.5}, "Ga 4p": {"electrons_per_atom": 2.7, "centre_eV": -2.82, "lower_mark_eV": -4.9, "upper_mark_eV": -1.0}, "Si 3p": {"electrons_per_atom": 3.2, "centre_eV": -3.58, "lower_mark_eV": -4.9, "upper_mark_eV": -1.5}}, "states_at_the_fermi_level_per_eV_per_atom": 1.01, "mean_states_per_eV_per_atom_in_ranges_from_the_fermi_level": {"−1.5 to 0 eV": 1.16, "−0.3 to 0 eV": 1.52, "0 to 0.3 eV": 1.03, "0 to 1.5 eV": 0.68}, "shares_at_the_fermi_level_percent": {"V 3d": 87, "Ga 4p": 3, "Si 3p": 2, "the rest": 7}, "states_at_the_fermi_level_per_eV_per_atom_of_its_element": {"V 3d": 1.18, "Ga 4s": 0.018, "Ga 4p": 0.25, "Si 3p": 0.18}}, "structure": {"cell": {"a": 4.716}, "sites": [["V", "6f", 0.2567, 0, 0.5], ["Ga", "1a", 0, 0, 0], ["Si", "1b", 0.5, 0.5, 0.5]], "relaxed_in": "r²SCAN", "starting_structure": "a calculated one from the Materials Project"}, "ground_state": {"method": "r²SCAN", "program": "our DFT code", "energy_above_hull_meV_per_atom": 27, "magnetic_order": "ferromagnetic"}, "notes_on_the_results": {"notes": ["Within 1.5 eV of the Fermi level the density of states, per eV and atom and averaged over about 0.1 eV, is highest (1.83) at −0.25 eV. It stays above half of that from −0.83 to +0.28 eV. Within 1.5 eV of the Fermi level it is lowest (0.44) at +0.55 eV.", "The remaining notes are on the crystal's structure and ground state.", "DFT often gives a metal weak moments that the real one lacks, so this one's may not be real."]}, "run_times": {"this_property": ["Our DFT code, r²SCAN single point with density of states (8 atoms, 8×8×8 k-mesh, 14×14×14 k-mesh for the density of states, spin-polarised): 19 s on 16 vCPUs (AMD EPYC)."]}}